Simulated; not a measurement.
{"formula": "Ti3NbO8", "space_group": "P2/m", "property": "a calculation that gave no result", "of": {"calculation": "magnetocrystalline anisotropy", "settings": {"functional": "r2SCAN", "self-consistent": false}}, "method": {"name": "magnetocrystalline anisotropy, for the crystal as relaxed in r²SCAN+U (U = 1.4 eV on Ti)", "program": "dft"}, "notes": ["The remaining notes are on the crystal's structure and ground state.", "r²SCAN+U can choose the wrong magnetic order, or give one to a crystal that really has none."], "caution": "The crystal's structure or ground state is in some doubt; see the notes after the results.", "structure": {"cell": {"a": 4.66, "b": 2.983, "c": 9.328, "beta": 90.57}, "sites": [["Ti", "1a", 0, 0, 0], ["Ti", "2n", 0.496, 0.5, 0.759], ["Nb", "1c", 0, 0, 0.5], ["O", "2m", 0.2992, 0, 0.6553], ["O", "2m", 0.3103, 0, 0.1498], ["O", "2n", 0.1906, 0.5, 0.903], ["O", "2n", 0.2102, 0.5, 0.3974]], "relaxed_in": "r²SCAN+U (U = 1.4 eV on Ti)", "starting_structure": "a calculated one from the Materials Project"}, "ground_state": {"method": "r²SCAN+U", "program": "dft", "energy_above_hull_meV_per_atom": 17, "magnetic_order": "ferromagnetic", "kind_of_order_is_decided_in_this_method": false}, "notes_on_the_results": {"notes": ["The anisotropy is not settled, since the spins' response to spin–orbit coupling could not be solved.", "The remaining notes are on the crystal's structure and ground state.", "Another structure of this formula, one from the Materials Project in space group C2/m, lies 10 meV per atom below the crystal.", "The magnetic order is undecided, since the lowest states are too close to rank with confidence.", "The ground state's Fermi level lies about 0.6 eV above a gap of about 2.1 eV, with 1 electron between them for every 12 atoms.", "The crystal comes out as a metal with its U, which suits insulators: a U favours moments, and an order of charges or orbitals that would open a gap can be missed."]}, "run_times": {"this_calculation": ["r²SCAN single point with force-theorem magnetic anisotropy, stopped by an error (12 atoms, 320 k-points, spin-polarised): 40 s on 16 vCPUs (AMD EPYC)."]}}